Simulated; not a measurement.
{"formula": "LiCa2Mn2Si5O14(OH)", "space_group": "P-1", "property": "magnetic ordering temperature, exchange couplings and magnons", "method": {"name": "r²SCAN+U (U = 1.7 eV on Mn) fit to collinear orders' energies, with a classical Monte Carlo", "program": "The DFT code and UppASD 6.0.2", "known_error": "On oxides and fluorides with a U it was mostly too low, and came within a quarter of the measured ordering temperature for 7 of 9 in our first test but only 1 of 11 in a second, where it gave 0.1 to 2 times the measured one, and it was far too high for a ferromagnetic iodide."}, "notes": ["These values belong to the calculated collinear order, which may well not be the real one, and another order would have others.", "The couplings are from the energies of collinear orders, with the relaxed crystal held. 21 runs were made, in cells of up to 104 atoms. The k-meshes have 12 to 18 points.", "The magnons are from linear spin-wave theory without anisotropy.", "The Curie–Weiss temperature is much rougher than an ordering temperature, and can have the wrong sign where couplings compete.", "A coupling's neighbours are the number of such pairs that an atom of its first site has, on average.", "With the same couplings, quantum spins S would have mean-field and Curie–Weiss temperatures (S + 1)/S times as large as these classical ones.", "With a U the couplings and magnons may still be too strong. Classical spins order too low, which can hide that in the temperature.", "An element's sites are numbered as they come in the structure.", "The remaining notes are on the crystal's structure and ground state.", "In our tests on oxides of divalent Mn or Ni, the gap in r²SCAN with a U was mostly too narrow, by up to 1.8 eV.", "r²SCAN+U can choose the wrong magnetic order, or give one to a crystal that really has none."], "caution": "The crystal's structure or ground state is in some doubt; see the notes after the results.", "structure": {"cell": {"a": 6.843, "b": 7.691, "c": 11.761, "alpha": 106.14, "beta": 92, "gamma": 94.71}, "sites": [["Li", "2i", 0.1798, 0.3606, 0.3926], ["Ca", "2i", 0.2178, 0.7646, 0.9767], ["Ca", "2i", 0.3605, 0.1892, 0.5597], ["Mn", "2i", 0.3179, 0.957, 0.2638], ["Mn", "2i", 0.4411, 0.4073, 0.8524], ["H", "2i", 0.0139, 0.0803, 0.379], ["Si", "2i", 0.0754, 0.5347, 0.1791], ["Si", "2i", 0.149, 0.7188, 0.4479], ["Si", "2i", 0.2064, 0.0009, 0.7812], ["Si", "2i", 0.2829, 0.1923, 0.0494], ["Si", "2i", 0.3924, 0.6566, 0.6531], ["O", "2i", 0.0019, -0.0016, 0.2909], ["O", "2i", 0.0479, 0.215, 0.4906], ["O", "2i", 0.0905, 0.557, 0.3234], ["O", "2i", 0.1166, 0.3175, 0.12], ["O", "2i", 0.1406, 0.4573, 0.8734], ["O", "2i", 0.1638, 0.0685, 0.9217], ["O", "2i", 0.245, 0.6734, 0.1516], ["O", "2i", 0.2528, 0.5992, 0.5272], ["O", "2i", 0.2644, 0.7902, 0.7556], ["O", "2i", 0.3064, 0.8782, 0.4341], ["O", "2i", 0.3357, 0.0392, 0.1097], ["O", "2i", 0.3782, 0.1234, 0.7429], ["O", "2i", 0.411, 0.2305, 0.371], ["O", "2i", 0.4321, 0.477, 0.6886], ["O", "2i", 0.4639, 0.3227, 0.0259]], "relaxed_in": "r²SCAN+U (U = 1.7 eV on Mn)", "starting_structure": "a measured one from the Crystallography Open Database"}, "values": {"neel_temperature_K": 5.2, "mean_field_temperature_K": 7.9, "curie_weiss_temperature_K": -2.8, "model_keeps_the_order": true, "magnon_bandwidth_meV": 1.1, "fastest_magnon_speed_km_per_s": 0.39, "slowest_magnon_speed_km_per_s": 0.15, "mean_spins_with_what_they_induce_μB": {"Mn1": 5.0, "Mn2": 5.0}, "chief_couplings": [{"pair": "Mn1–Mn2", "distance_Å": 3.35, "neighbours": 1, "spins": "parallel", "J_meV": 0.42}, {"pair": "Mn1–Mn2", "distance_Å": 5.57, "neighbours": 1, "spins": "opposed", "J_meV": -0.47}, {"pair": "Mn1–Mn2", "distance_Å": 5.61, "neighbours": 1, "spins": "parallel", "J_meV": 0.04}, {"pair": "Mn1–Mn2", "distance_Å": 5.63, "neighbours": 1, "spins": "opposed", "J_meV": -0.35}, {"pair": "Mn1–Mn2", "distance_Å": 6.73, "neighbours": 1, "spins": "opposed", "J_meV": -0.13}, {"pair": "Mn1–Mn2", "distance_Å": 6.81, "neighbours": 1, "spins": "opposed", "J_meV": -0.07}, {"pair": "Mn2–Mn2", "distance_Å": 3.41, "neighbours": 1, "spins": "parallel", "J_meV": 0.41}, {"pair": "Mn2–Mn2", "distance_Å": 6.84, "neighbours": 2, "spins": "opposed", "J_meV": -0.17}, {"pair": "Mn2–Mn2", "distance_Å": 7.12, "neighbours": 1, "spins": "opposed", "J_meV": -0.01}, {"pair": "Mn1–Mn1", "distance_Å": 5.85, "neighbours": 1, "spins": "opposed", "J_meV": 0.03}, {"pair": "Mn1–Mn1", "distance_Å": 6.84, "neighbours": 2, "spins": "opposed", "J_meV": -0.18}, {"pair": "Mn1–Mn1", "distance_Å": 6.95, "neighbours": 1, "spins": "opposed", "J_meV": -0.04}, {"pair": "Mn1–Mn1", "distance_Å": 7.1, "neighbours": 1, "spins": "parallel", "J_meV": -0.03}]}, "ground_state": {"method": "r²SCAN+U", "program": "dft", "energy_above_hull_meV_per_atom": 0, "magnetic_order": "antiferromagnetic", "kind_of_order_is_decided_in_this_method": false}, "notes_on_the_results": {"notes": ["They are fitted to E = −Σ J e·e over pairs of unit vectors, so a positive J favours parallel spins. There are 13 couplings, out to 7.1 Å, which take in those of longer bonds. The fit misses the energies by 0.00 meV per spin, where those energies span 1.5 meV per spin.", "All of one atom's couplings add up to: Mn1 +1.82, Mn2 +2.25 meV. In such a sum each counts as positive where it favours this order. In the model, parallel spins lie 1.4 meV per spin above this order, with the structure held.", "In the model this order is stable against every small turn, so no spiral, canting or other order lies lower.", "The remaining notes are on the crystal's structure and ground state.", "The magnetic order is undecided, since the lowest states are too close to rank with confidence."]}, "run_times": {"this_property": ["r²SCAN+U single point, 21 runs (spin-polarised): from 17 s (52 atoms, 18 k-points) to 69 s (104 atoms, 12 k-points) on 16 vCPUs (AMD EPYC), summing to 13 min.", "UppASD, classical Heisenberg Monte Carlo temperature scan with the model's ground state and spin waves (8 spins and 42 couplings per cell, supercells of some thousands of spins): 44 s on 16 vCPUs (AMD EPYC).", "Together these used 3.8 vCPU-hours."]}}